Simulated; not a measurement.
{"formula": "SrLaON", "space_group": "P4/mmm", "property": "large polarons", "method": {"name": "r²SCAN, by Fröhlich's model and Feynman's solution of it, from the band masses, the Born charges and the vibrations at Γ", "program": "dft", "known_error": "In our tests on six simple semiconductors and halides, the electrons' coupling lay within 20% of the value that follows from measurements in five (listed by Devreese, arXiv:cond-mat/0004497) and was half of it in CuCl (whose measured phonon we took from memory), and holes, edges of d or f bands and compounds of Pb, Bi or Po weren't tested."}, "notes": ["Masses are in electron masses, at the polar phonons' energy from each band edge, and α is the Fröhlich coupling. The model leaves out short-range forces, which can trap a carrier whatever its α."], "caution": "Some of these results are doubtful; see the notes after them.", "values": {"electron_frohlich_coupling": null, "electron_polaron_binding_meV": null, "electron_polaron_mass_m_e": null, "hole_frohlich_coupling": null, "hole_polaron_binding_meV": null, "hole_polaron_mass_m_e": null, "mean_longitudinal_polar_phonon_meV": null}, "structure": {"cell": {"a": 3.692, "c": 5.273}, "sites": [["Sr", "1a", 0, 0, 0], ["La", "1d", 0.5, 0.5, 0.5], ["O", "1c", 0.5, 0.5, 0], ["N", "1b", 0, 0, 0.5]], "relaxed_in": "r²SCAN", "starting_structure": "a calculated one from the Open Quantum Materials Database"}, "ground_state": {"method": "r²SCAN", "program": "dft", "energy_above_hull_meV_per_atom": 41, "magnetic_order": "none"}, "notes_on_the_results": {"notes": ["A vibration at Γ is imaginary, at 146i cm⁻¹, so the crystal would distort. That vibration's kinetic energy is 87% N and 12% La.", "ε∞ is 6.41. What follows is for the undistorted crystal, and leaves out any vibration that stays imaginary with the long wave's own field. By the others, 1/ε∞ − 1/ε₀, as a mean over directions, is 0.170. The longitudinal polar modes that screen most lie at about 58 meV. Of all this, only ε∞ counts as a value.", "Electrons, at Γ: the conductivity mass is 0.39, and α uses ⟨√m⟩² = 0.44. Summed over the polar modes, α is 1.81, and with a mean phonon of 55 meV the length √(ħ/2mω) is 12.6 Å. The polaron is bound by 101 meV, and its mass is 0.58. With the band's anisotropy, the coupling is taken to add to the polaron's mass as α = 2.09 would in a round band. By direction and band, the masses run from about 0.28 to 1.5 or more, so one mass stands for them only roughly. Another valley at M, 0.14 eV further from the gap, is left out. None of these numbers for the electrons counts as a value, since the crystal would distort.", "Holes, at M: the conductivity mass is 0.65, and α uses ⟨√m⟩² = 0.75, over 2 bands. Summed over the polar modes, α is 2.36, and with a mean phonon of 55 meV the length √(ħ/2mω) is 9.6 Å. The polaron is bound by 133 meV, and its mass is 1.1. With the band's anisotropy, the coupling is taken to add to the polaron's mass as α = 2.62 would in a round band. The bands' mixing, which is left out, would make the polaron heavier. By direction and band, the masses run from about 0.26 to 1.8 or more, so one mass stands for them only roughly. None of these numbers for the holes counts as a value, since the crystal would distort.", "With so narrow a calculated gap, ε∞ and a light band's mass can be far off, and the polarons' values with them.", "The remaining notes are on the crystal's structure and ground state.", "At its size, the gap in r²SCAN is typically 20 to 40% too narrow, by our tests, and can be under half the real one."]}, "run_times": {"this_property": ["r²SCAN DFPT Γ-point phonons, permittivity and Born charges with their ground state (4 atoms, 490 k-points, 1,183-point k-mesh for the density and further k-points of its own for the field's response): 25 s on 16 vCPUs (Intel Xeon).", "r²SCAN single point with band energies, 4 runs (4 atoms, 294 k-points): from 6 s (bands at 49 k-points) to 6 s (bands at 3 k-points) on 4 vCPUs (Intel Xeon), summing to 24 s.", "Together these used 8.3 vCPU-minutes."]}}